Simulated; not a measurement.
{"formula": "Pd6InAs", "space_group": "P4/mmm", "property": "electric field gradients and quadrupole couplings", "method": {"name": "r²SCAN", "program": "dft", "known_error": "In our tests on 74 crystals, 83 quadrupole couplings of various elements lay typically 10% from the measured ones, and within 25% four times in five, though small ones can be far off."}, "notes": ["The gradients are for atoms at rest. Vzz is the tensor's principal value of largest size. A coupling is the size of eQVzz/h, for the isotope's tabulated quadrupole moment Q (Stone, IAEA, INDC(NDS)-0833, 2021). A site's number counts its element's sites in the structure's order.", "Spin–orbit coupling is left out, which can move the gradients at and beside In. In our tests it moved some heavy elements' by next to nothing, and Bi's in Bi₂Se₃ by over half."], "caution": "Some of these results are doubtful; see the notes after them.", "structure": {"cell": {"a": 3.951, "c": 7.943}, "sites": [["Pd", "1a", 0, 0, 0], ["Pd", "1b", 0, 0, 0.5], ["Pd", "4i", 0, 0.5, 0.2584], ["In", "1c", 0.5, 0.5, 0], ["As", "1d", 0.5, 0.5, 0.5]], "relaxed_in": "r²SCAN", "starting_structure": "a calculated one from the Alexandria database"}, "values": {"sites": {"Pd1": {"Vzz_1e21_V_per_m2": null}, "Pd2": {"Vzz_1e21_V_per_m2": null}, "Pd3": {"Vzz_1e21_V_per_m2": null}, "In": {"Vzz_1e21_V_per_m2": 1.48, "asymmetry": 0.0, "isotope": "115In", "quadrupole_coupling_size_MHz": 27.7, "highest_NQR_line_MHz": 4.62}, "As": {"Vzz_1e21_V_per_m2": -0.92, "asymmetry": 0.0, "Vzz_axis": "along c", "isotope": "75As", "quadrupole_coupling_size_MHz": 6.91, "highest_NQR_line_MHz": 3.45}}}, "ground_state": {"method": "r²SCAN", "program": "dft", "energy_above_hull_meV_per_atom": 107, "magnetic_order": "none"}, "notes_on_the_results": {"notes": ["In 10²¹ V/m², Vzz comes out as −5.54 (asymmetry 0.00) at Pd1, −9.62 (asymmetry 0.00) at Pd2 and −6.94 (asymmetry 0.23) at Pd3. That isn't given as a value, since it's what is left of large parts that cancel, on which our codes have disagreed.", "At As, a coarser mesh of k-points changes the gradient by 6%.", "By Löwdin's projections, As's p orbital along the axis of Vzz holds 1.07 electrons, and the two across it 1.08 each on average. These counts move charge from anions to cations, so they compare only between sites with like neighbours, and to about 0.03 electron. In our tests an imbalance of under 0.2 electron followed the gradient poorly.", "At In, a coarser mesh of k-points may change the gradient by up to a quarter, or by 0.04 × 10²¹ V/m² where it is small."]}, "run_times": {"this_property": ["r²SCAN single point with electric field gradients (8 atoms, 3,150 k-points): 25 s on 16 vCPUs (Intel Xeon).", "r²SCAN single point with electric field gradients (8 atoms, 1,536 k-points): 51 s on 4 vCPUs (Intel Xeon).", "r²SCAN single point (8 atoms, 810 k-points): 14 s on 4 vCPUs (AMD EPYC).", "Together these used 11 vCPU-minutes."]}}